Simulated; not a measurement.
{"formula": "Pb5Cu(SeO3)4Cl4", "space_group": "C2/c", "property": "magnetic ordering temperature, exchange couplings and magnons", "method": {"name": "r²SCAN+U (U = 3 eV on Cu) fit to collinear orders' energies, with a classical Monte Carlo", "program": "The DFT code and UppASD 6.0.2", "known_error": "Our tests had too few crystals with such spins to give its error."}, "notes": ["The couplings are from the energies of collinear orders, with the relaxed crystal held. 12 runs were made, in cells of up to 104 atoms. The k-meshes have 8 to 15 points.", "Without a U, this fit gave KCuF₃ five times its measured temperature, so with spins on Cu its temperatures may be far too high.", "The Curie–Weiss temperature is much rougher than an ordering temperature, and can have the wrong sign where couplings compete.", "A coupling's neighbours are the number of such pairs that an atom of its first site has, on average.", "With the same couplings, quantum spins S would have mean-field and Curie–Weiss temperatures (S + 1)/S times as large as these classical ones.", "With a U the couplings and magnons may still be too strong. Classical spins order too low, which can hide that in the temperature.", "The values leave out spin–orbit coupling.", "The remaining notes are on the crystal's structure and ground state.", "In our tests on ten oxides and oxychlorides of divalent Cu, the gap in r²SCAN with a U missed measured ones by 0.4 eV on average, and was from 1.0 too narrow to 0.4 too wide.", "r²SCAN+U can choose the wrong magnetic order, or give one to a crystal that really has none.", "Where Cu is beyond divalent, the gap and the moments can be false: r²SCAN with a U gave both to LaCuO₃, whose films are paramagnetic metals (Wang et al., arXiv:2504.07369, 2025)."], "caution": "Some of these results are doubtful; see the notes after them.", "structure": {"cell": {"a": 24.915, "b": 5.452, "c": 14.184, "beta": 102.11}, "sites": [["Pb", "4e", 0, 0.0643, 0.25], ["Pb", "8f", 0.1082, 0.4327, 0.6772], ["Pb", "8f", 0.2311, 0.016, 0.1309], ["Cu", "4a", 0, 0, 0], ["Se", "8f", 0.0444, 0.4873, 0.917], ["Se", "8f", 0.1654, 0.0093, 0.3256], ["Cl", "8f", 0.1096, 0.021, 0.5384], ["Cl", "8f", 0.2065, 0.4972, 0.0383], ["O", "8f", -0.0003, 0.2402, 0.8913], ["O", "8f", 0.0056, 0.2871, 0.0888], ["O", "8f", 0.0618, 0.4569, 0.3108], ["O", "8f", 0.1006, 0.0497, 0.7647], ["O", "8f", 0.1857, 0.2528, 0.2658], ["O", "8f", 0.1959, 0.2233, 0.7712]], "relaxed_in": "r²SCAN+U (U = 3 eV on Cu)", "starting_structure": "a measured one from the Crystallography Open Database"}, "values": {"neel_temperature_K": null, "mean_field_temperature_K": 35, "curie_weiss_temperature_K": -35, "model_keeps_the_order": true, "magnon_bandwidth_meV": 18, "fastest_magnon_speed_km_per_s": 15, "mean_spins_with_what_they_induce_μB": {"Cu": 1.0}, "chief_couplings": [{"pair": "Cu–Cu", "distance_Å": 5.45, "neighbours": 2, "spins": "opposed", "J_meV": -4.55}, {"pair": "Cu–Cu", "distance_Å": 7.09, "neighbours": 2, "spins": "parallel", "J_meV": 0.02}, {"pair": "Cu–Cu", "distance_Å": 8.95, "neighbours": 4, "spins": "opposed", "J_meV": 0.01}]}, "ground_state": {"method": "r²SCAN+U", "program": "dft", "energy_above_hull_meV_per_atom": 0, "magnetic_order": "antiferromagnetic"}, "notes_on_the_results": {"notes": ["They are fitted to E = −Σ J e·e over pairs of unit vectors, so a positive J favours parallel spins. There are 4 couplings, out to 12.8 Å, which take in those of longer bonds. Of the couplings, 1 is too small to tell from none, and taken as none. The fit misses the energies by 0.00 meV per spin, where those energies span 9.1 meV per spin.", "All of one atom's couplings add up to: Cu +9.12 meV. In such a sum each counts as positive where it favours this order. In the model, parallel spins lie 9.1 meV per spin above this order, with the structure held.", "In the model this order is stable against every small turn, so no spiral, canting or other order lies lower.", "In a classical Monte Carlo (UppASD) it orders at 2.1 K, against 35 K in mean field. Its couplings of over a twentieth of the strongest join the spins only into chains. The Monte Carlo's figure then rests on what little holds the order together, and on the shape of the sample that was simulated, so it isn't given as a value. Whether and where the real crystal orders would also depend on quantum fluctuations and on the anisotropy, which is left out.", "The magnons are from linear spin-wave theory without anisotropy. The long waves' speed in the slowest direction couldn't be settled."]}, "run_times": {"this_property": ["r²SCAN+U single point, 12 runs (spin-polarised): from 30 s (52 atoms, 15 k-points) to 3.4 min (104 atoms, 12 k-points) on 16 vCPUs, summing to 19 min.", "UppASD, classical Heisenberg Monte Carlo temperature scan with the model's ground state and spin waves (4 spins and 16 couplings per cell, supercells of some thousands of spins): 26 s on 16 vCPUs (AMD EPYC).", "Together these used 5.2 vCPU-hours."]}}